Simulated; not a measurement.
{"formula": "Ni3Ti(PO4)4", "space_group": "Pm", "property": "Bader charges", "method": {"name": "r²SCAN+U (U = 2.4 eV on Ni and 1.4 eV on Ti), with Bader's analysis of the density", "program": "our DFT code", "known_error": "In our tests on over 100 crystals, our DFT code's and VASP's mean charges of an element differed by 0.01 e in the median, and by about 0.3 e at most, in perchlorates, where our DFT code's match a calculation with all the electrons."}, "notes": ["Sites are numbered by element in the order of the structure's list, and are given only where an element's atoms differ by 0.05 e or more.", "A Bader charge is not an oxidation state: in a salt it's usually smaller, and in an alloy it also counts how the atoms share the space.", "Our own script averages the atoms' charges, and gives any maximum of the density on a bond between two like atoms of a non-metal or metalloid to those atoms.", "Electrons between the atoms, as in an electride, count as an atom's unless the density has a maximum there.", "The remaining notes are on the crystal's structure and ground state.", "r²SCAN+U can choose the wrong magnetic order, or give one to a crystal that really has none."], "caution": "The crystal's structure or ground state is in some doubt; see the notes after the results.", "structure": {"cell": {"a": 4.746, "b": 5.712, "c": 9.704, "beta": 90.34}, "sites": [["Ni", "1a", 0, 0, 0], ["Ni", "1a", 0.3793, 0, 0.5023], ["Ni", "1b", 0.5026, 0.5, 0.0493], ["Ti", "1b", 0.8853, 0.5, 0.5486], ["P", "1a", 0.5487, 0, 0.1802], ["P", "1a", 0.8465, 0, 0.6881], ["P", "1b", 0.0456, 0.5, 0.8733], ["P", "1b", 0.3127, 0.5, 0.3624], ["O", "1a", 0.1599, 0, 0.6694], ["O", "1a", 0.2293, 0, 0.1611], ["O", "1a", 0.6024, 0, 0.3339], ["O", "1a", 0.7638, 0, 0.8387], ["O", "1b", 0.0945, 0.5, 0.7161], ["O", "1b", 0.2668, 0.5, 0.2093], ["O", "1b", 0.6242, 0.5, 0.4004], ["O", "1b", 0.7276, 0.5, 0.8893], ["O", "2c", 0.1584, 0.295, 0.4383], ["O", "2c", 0.1999, 0.2905, 0.9419], ["O", "2c", 0.7005, 0.209, 0.1078], ["O", "2c", 0.701, 0.2111, 0.6093]], "relaxed_in": "r²SCAN+U (U = 2.4 eV on Ni and 1.4 eV on Ti)", "starting_structure": "a calculated one from the Alexandria database"}, "values": {"mean_charges_e": {"Ni": 1.51, "Ti": 2.45, "P": 3.87, "O": -1.4}, "charges_of_unlike_sites_e": {"Ni1": 1.54, "Ni2": 1.47, "Ni3": 1.54, "O1": -1.48, "O2": -1.33, "O3": -1.4, "O4": -1.4, "O5": -1.41, "O6": -1.43, "O7": -1.44, "O8": -1.37, "O9": -1.44, "O10": -1.38, "O11": -1.36, "O12": -1.43}, "mean_basin_volumes_Å3": {"Ni": 8.5, "Ti": 7.0, "P": 2.8, "O": 13.7}}, "ground_state": {"method": "r²SCAN+U", "program": "our DFT code", "energy_above_hull_meV_per_atom": 96, "magnetic_order": "ferromagnetic", "kind_of_order_is_decided_in_this_method": false}, "notes_on_the_results": {"notes": ["The remaining notes are on the crystal's structure and ground state.", "The magnetic order is undecided, since the lowest states are too close to rank with confidence.", "The ground state's Fermi level lies about 0.6 eV below a gap of about 2.2 eV, with 2 holes between them for every 24 atoms.", "The crystal comes out as a metal with its U, which suits insulators: a U favours moments, and an order of charges or orbitals that would open a gap can be missed."]}, "run_times": {"this_property": ["Our DFT code, r²SCAN+U single point with Bader charges (24 atoms, 384 k-points, spin-polarised): 3.4 min on 16 vCPUs (AMD EPYC)."]}}